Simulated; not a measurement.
{"reaction": "WCl(OH)5 → WCl(OH)4 + OH", "what": "Loss of OH from chloropentahydroxotungsten as a radical, in the gas", "ligands": {"OH": "hydroxo"}, "about": "Each species is calculated as one uncharged molecule in vacuum, in its lowest form found, whatever its form in a real solid, liquid or vapour. Molecules are chosen to fill series, and some have never been made.", "series": ["Loss of X from WClX5 as a radical, in the gas", "Loss of OH from W(OH)5Z as a radical, in the gas", "Loss of OH from W(OH)ₙCl₆₋ₙ as a radical, in the gas"], "method": {"program": "The DFT code, in Gaussian basis sets, with all electrons and scalar relativity (X2C).", "structures": "Shapes, conformers and spins were searched with the learned potential OrbMol-v2. The lowest few of each spin were then relaxed in PBE0-D3(BJ), which also gave the harmonic vibrations. That used x2c-TZVPPall on C and H, and the energies' basis on other atoms.", "energies": "Single points on those structures, each with a search for lower electronic states, in x2c-TZVPPall (quadruple zeta from K on) with added diffuse functions, and with no counterpoise correction. Open shells are unrestricted, and so is a singlet where that lowers it. Each species has the spin that is lowest in ωB97M-V, which is the main method. ωB97M(2) is a double hybrid. Its second-order term can fail badly for a partly filled d shell, above all in the first row.", "CCSD(T)": "On restricted Hartree–Fock orbitals, in x2c-TZVPPall, plus MP2's change on going to x2c-QZVPPall with added diffuse functions. Hf to Hg instead have cc-pwCVTZ-PP and cc-pwCVQZ-PP, with core potentials. The valence is correlated, with any shells just under it, and the rest is frozen. It isn't extrapolated to a complete basis.", "thermal_terms": "An ideal gas at 1 bar, of rigid rotors with PBE0-D3(BJ)'s unscaled harmonic vibrations. The entropy of modes under about 100 cm⁻¹ is damped by Grimme's formula. Only one conformer counts, so entropies and free energies of floppy molecules are rough. All the methods share these terms, and the spin–orbit shift.", "charges_and_bond_orders": "Intrinsic charges and spin populations come from the DFT code's own form of intrinsic atomic orbitals, and bond orders are Wiberg–Mayer indices in similar orbitals.", "spin_orbit_coupling": "Its shift is that of self-consistent two-component PBE0, in a triple-zeta basis with spin–orbit core potentials on heavy atoms. A light degenerate radical has its first-order lowering instead, and a free F, Cl or Br atom has its hydride's shift plus that lowering (an atom's from the DFT code's built-in PBE atom)."}, "check_against_measurements": "This reaction counts as unchecked, as the check had too few cases like it. On 30 measured transition metals' bond enthalpies (nearly all to F, Cl or methyl, and none of them to Zr or Hf), ωB97M-V is off by a mean of 18 kJ/mol (4.8%), and passes the marks that were set beforehand.", "check_of_the_search": "Of 139 random reactions that were searched again, with 2.5 times the effort and other random starts, 0 of 263 species and 2 of 32 saddles came out over 4 kJ/mol lower. The largest fall in a barrier was 41 kJ/mol (13%). The reaction enthalpies moved by a mean of 0.1 kJ/mol (0.04%). That leaves out 1 whose repeat hadn't ended.", "products_less_reactants": {"enthalpy_at_298_K_kJ_per_mol": {"ωB97M-V": 295.9, "PBE0-D3(BJ)": 302.4, "r²SCAN-D4": 330.1, "ωB97M(2)": 313.7, "CCSD(T)": 310.7}, "agreement": "The 5 values agree on its sign. They span 34 kJ/mol, or 12% of ωB97M-V's.", "its_parts_kJ_per_mol": {"ωB97M-V electronic energy": 309.1, "spin–orbit shift": -3.9, "PBE0-D3(BJ) zero-point energy": -14.4, "heating to 298 K": 5.1}, "PBE0-D3(BJ)_entropy_at_298_K_J_per_mol_K": 159, "ωB97M-V_Gibbs_energy_at_1_bar_kJ_per_mol": {"298 K": 249, "500 K": 216, "700 K": 184}, "D3(BJ)_dispersion's_part_of_PBE0's_value_kJ_per_mol": 6.5}, "the_broken_bond_in_PBE0-D3(BJ)": {"ligand": "OH", "distances_Å": {"W–O": 1.928}, "bond_order": 0.82, "relaxed_force_constant_N_per_m": 297, "ligand's_intrinsic_charge_e": -0.39, "ligand's_Bader_charge_e": -0.58, "electronic_energy_to_part_the_unrelaxed_fragments_kJ_per_mol": 451, "their_relaxation_afterwards_kJ_per_mol": {"the rest": -135, "the ligand": 0}}, "ceilings_on_the_rate": {"method": "A rough ceiling, as no path was searched: the equilibrium constant, times the rate at which the two products would rejoin if every collision of hard spheres 5 Å across did so, and at most kT/h. A barrier to rejoining, a change of spin or the need to line up makes the real rate lower, perhaps by powers of ten. It's the forward rate alone, in the high-pressure limit, so a small molecule at a reactor's pressure can be far slower, and a surface far faster. The rates aren't checked against measurements, and an error of 10 kJ/mol changes one 8-fold at 300 °C. The methods share their entropies, whose error can be tenfold too, and isn't in the spread.", "200 °C": {"log10_of_the_rate_per_s": {"ωB97M-V": -14.4, "PBE0-D3(BJ)": -15.1, "r²SCAN-D4": -18.1, "ωB97M(2)": -16.3, "CCSD(T)": -16.0}, "spread_across_methods_in_powers_of_ten": 3.8, "in_ωB97M-V": {"set_by": "the products' parting", "ΔH_kJ_per_mol": 295, "log10_of_the_prefactor_of_exp(−ΔH/RT)_per_s": 18.2}}, "300 °C": {"log10_of_the_rate_per_s": {"ωB97M-V": -8.7, "PBE0-D3(BJ)": -9.3, "r²SCAN-D4": -11.8, "ωB97M(2)": -10.3, "CCSD(T)": -10.0}, "spread_across_methods_in_powers_of_ten": 3.1, "in_ωB97M-V": {"set_by": "the products' parting", "ΔH_kJ_per_mol": 294, "log10_of_the_prefactor_of_exp(−ΔH/RT)_per_s": 18.1}}, "400 °C": {"log10_of_the_rate_per_s": {"ωB97M-V": -4.7, "PBE0-D3(BJ)": -5.2, "r²SCAN-D4": -7.4, "ωB97M(2)": -6.1, "CCSD(T)": -5.9}, "spread_across_methods_in_powers_of_ten": 2.7, "in_ωB97M-V": {"set_by": "the products' parting", "ΔH_kJ_per_mol": 294, "log10_of_the_prefactor_of_exp(−ΔH/RT)_per_s": 18.1}}}, "species": [{"species": "WCl(OH)5", "name": "chloropentahydroxotungsten", "formula": "H5ClO5W", "spin": "singlet", "starts_relaxed": {"by the learned potential": 40, "by DFT, until clearly higher": 2}, "in_PBE0-D3(BJ)": {"bonds_to_the_centre": [{"ligand": "Cl", "count": 1, "distances_Å": {"W–Cl": 2.43}, "bond_order": 0.62, "relaxed_force_constant_N_per_m": 129, "ligand's_intrinsic_charge_e": -0.49}, {"ligand": "OH", "count": 2, "distances_Å": {"W–O": 1.883}, "bond_order": 0.95, "relaxed_force_constant_N_per_m": 359, "ligand's_intrinsic_charge_e": -0.32}, {"ligand": "OH", "count": 2, "distances_Å": {"W–O": 1.857}, "bond_order": 1.02, "relaxed_force_constant_N_per_m": 430, "ligand's_intrinsic_charge_e": -0.26}, {"ligand": "OH", "count": 1, "distances_Å": {"W–O": 1.928}, "bond_order": 0.82, "relaxed_force_constant_N_per_m": 297, "ligand's_intrinsic_charge_e": -0.39}], "angles_degrees": {"Cl–W–O": [80, 81, 86, 104, 166], "O–W–O": [80, 86, 87, 90, 93, 97, 100, 101, 158, 169]}, "centre's_charge_e": {"intrinsic": 2.03, "Bader": 3.19}, "dipole_moment_D": 0.89, "highest_filled_level_eV": -8.56, "orbital_gap_eV": 5.46, "zero_point_energy_kJ_per_mol": 185.1, "entropy_at_298_K_J_per_mol_K": 425, "strongest_harmonic_infrared_bands_[cm⁻¹,km/mol]": [[642, 230], [658, 582], [666, 249], [805, 201], [3898, 475]], "atoms_Å": "W 0.000 0.000 0.000; Cl -0.326 0.834 -2.259; O -0.692 -1.550 -0.814; H -0.879 -1.587 -1.754; O 0.929 1.602 0.136; H 1.217 2.130 -0.610; O -0.166 -0.450 1.803; H -0.991 -0.182 2.224; O -1.751 0.713 0.378; H -2.239 1.094 -0.354; O 1.680 -0.866 -0.068; H 1.734 -1.812 -0.221"}}, {"species": "WCl(OH)4", "name": "chlorotetrahydroxotungsten", "formula": "H4ClO4W", "spin": "doublet", "⟨S²⟩_in_ωB97M-V": 0.753, "starts_relaxed": {"by the learned potential": 44, "by DFT, until clearly higher": 2}, "in_PBE0-D3(BJ)": {"bonds_to_the_centre": [{"ligand": "Cl", "count": 1, "distances_Å": {"W–Cl": 2.402}, "bond_order": 0.62, "relaxed_force_constant_N_per_m": 156, "ligand's_intrinsic_charge_e": -0.52}, {"ligand": "OH", "count": 2, "distances_Å": {"W–O": 1.885}, "bond_order": 0.98, "relaxed_force_constant_N_per_m": 425, "ligand's_intrinsic_charge_e": -0.31}, {"ligand": "OH", "count": 2, "distances_Å": {"W–O": 1.864}, "bond_order": 0.99, "relaxed_force_constant_N_per_m": 416, "ligand's_intrinsic_charge_e": -0.32}], "angles_degrees": {"Cl–W–O": [88, 177], "O–W–O": [89, 93, 116, 128]}, "centre's_charge_e": {"intrinsic": 1.83, "Bader": 2.78}, "centre's_intrinsic_spin_population": 0.9, "dipole_moment_D": 0.41, "highest_filled_level_eV": -6.12, "orbital_gap_eV": 3.18, "zero_point_energy_kJ_per_mol": 148.1, "entropy_at_298_K_J_per_mol_K": 400, "strongest_harmonic_infrared_bands_[cm⁻¹,km/mol]": [[366, 218], [461, 189], [687, 475], [773, 170], [3860, 249]], "atoms_Å": "W 0.000 0.000 0.000; Cl 0.685 1.351 -1.864; O -0.456 -1.048 1.499; H 0.206 -1.159 2.189; O 1.700 0.287 0.762; H 2.286 0.838 0.231; O -0.135 -1.437 -1.180; H -0.075 -1.254 -2.122; O -1.291 1.291 0.374; H -1.445 1.977 -0.282"}}, {"species": "OH", "name": "hydroxyl radical", "formula": "HO", "smiles": "[OH]", "spin": "doublet", "⟨S²⟩_in_ωB97M-V": 0.753}], "run_times": ["search over shapes, conformers and spins, with the learned potential OrbMol-v2, 3 runs (2 to 12 atoms): 14 to 148 s each on 4 vCPUs (AMD EPYC, Intel Xeon).", "PBE0-D3(BJ) relaxations and vibrations, in the DFT code, 2 runs (10 to 12 atoms): 431 to 490 s each on 8 vCPUs (AMD EPYC).", "single points in four functionals, with PBE0's charges and bond orders, in the DFT code, 2 runs (10 to 12 atoms): 141 to 145 s each on 8 vCPUs (AMD EPYC).", "PBE0-D3(BJ) relaxations and vibrations, in the DFT code (2 atoms): 5 s on 4 vCPUs (AMD EPYC).", "single points in four functionals, with PBE0's charges and bond orders, in the DFT code (2 atoms): 8 s on 4 vCPUs (AMD EPYC).", "PBE0 single points without and with spin–orbit coupling, in the DFT code, 3 runs (2 to 12 atoms): 4 to 76 s each on 4 vCPUs (AMD EPYC).", "CCSD(T) in a triple-zeta basis, and MP2 in a quadruple-zeta one, in the DFT code, 2 runs (10 to 12 atoms): 326 to 920 s each on 16 vCPUs (AMD EPYC).", "CCSD(T) in a triple-zeta basis, and MP2 in a quadruple-zeta one, in the DFT code (2 atoms): 3 s on 4 vCPUs (AMD EPYC).", "PBE0-D3(BJ) single points of the two unrelaxed fragments, in the DFT code (10 atoms): 30 s on 4 vCPUs (AMD EPYC)."]}